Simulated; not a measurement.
{"series": "β-Hydride elimination from OiPr in M(NtBu)(OiPr)3, in the gas", "what_changes": "the central atom, M", "about": "These values are gathered from the members' own records, and the series may have further members that aren't given here. A pair of members is compared in the methods that have both. The methods disagree on it if two put it in opposite orders, each by more than any stated margin, and it's otherwise too close to tell if one is within that margin. Signs are counted likewise. A percentage is null where the mean size is within the margin. Agreement between methods doesn't show that they're right.", "quantities": [{"quantity": "the reaction's enthalpy at 298 K, in kJ/mol", "methods_and_checks": ["Single points, in Gaussian bases, on PBE0-D3(BJ) structures, with shared vibrational and spin–orbit terms. CCSD(T) is in a triple-zeta basis, with MP2's correction to quadruple zeta. A member may never have been made. The check that follows covers only the members that are marked as within it. On 16 measured enthalpies of reductive elimination (of H2, CH4, SiH4 or a halogen, mostly from groups 13 and 14), ωB97M-V is off by a mean of 11 kJ/mol (3.7%), and passes the marks that were set beforehand."], "members": [{"member": "V(NtBu)(OiPr)3", "ωB97M-V": 161.3, "PBE0-D3(BJ)": 175.5, "r²SCAN-D4": 183.8, "ωB97M(2)": 177.1}, {"member": "Nb(NtBu)(OiPr)3", "ωB97M-V": 193.1, "PBE0-D3(BJ)": 199.9, "r²SCAN-D4": 199.2, "ωB97M(2)": 196.2}, {"member": "Ta(NtBu)(OiPr)3", "ωB97M-V": 195.8, "PBE0-D3(BJ)": 200.8, "r²SCAN-D4": 200.4, "ωB97M(2)": 198.0}], "agreement": {"margin": 4.0, "all methods": {"on_each_member's_sign": {"agree": 3, "disagree": 0}, "on_each_pair's_order": {"agree": 2, "disagree": 0, "too_close_to_tell": 1}}, "PBE0-D3(BJ) against ωB97M-V": {"on_each_member's_sign": {"agree": 3, "disagree": 0}, "on_each_pair's_order": {"agree": 2, "disagree": 0, "too_close_to_tell": 1}, "mean_difference": 8.67, "mean_absolute_difference_as_percent_of_the_mean_size": 4.7, "mean_absolute_difference_in_changes_between_members_as_percent_of_their_mean_size": 26.7}, "r²SCAN-D4 against ωB97M-V": {"on_each_member's_sign": {"agree": 3, "disagree": 0}, "on_each_pair's_order": {"agree": 2, "disagree": 0, "too_close_to_tell": 1}, "mean_difference": 11.1, "mean_absolute_difference_as_percent_of_the_mean_size": 6.0, "mean_absolute_difference_in_changes_between_members_as_percent_of_their_mean_size": 51.9}, "ωB97M(2) against ωB97M-V": {"on_each_member's_sign": {"agree": 3, "disagree": 0}, "on_each_pair's_order": {"agree": 2, "disagree": 0, "too_close_to_tell": 1}, "mean_difference": 7.03, "mean_absolute_difference_as_percent_of_the_mean_size": 3.8, "mean_absolute_difference_in_changes_between_members_as_percent_of_their_mean_size": 39.4}}}, {"quantity": "the saddle point's enthalpy over the separate reactants at 298 K, in kJ/mol", "methods_and_checks": ["Single points, in Gaussian bases, on PBE0-D3(BJ) structures, with shared vibrational and spin–orbit terms. CCSD(T) is in a triple-zeta basis, with MP2's correction to quadruple zeta. A member may never have been made. The check that follows covers only the members that are marked as within it. A check on 9 measured activation energies (of β-hydride elimination from alkyls of B, Al and Ga, and of the decay of SiH4, Si2H6 and GeH4) missed its marks, as only 5 gave a saddle in PBE0. With ωB97M-V added for such saddles, 9 of the same cases give one, and ωB97M-V is off by a mean of 10 kJ/mol (6.3%), and most on Si2H6, whose saddle lies under its products. Its changes between like molecules are 83% off, and too few are clear for a verdict."], "members": [{"member": "V(NtBu)(OiPr)3", "ωB97M-V": 176.8, "PBE0-D3(BJ)": 184.6, "r²SCAN-D4": 179.3, "ωB97M(2)": 172.9}, {"member": "Nb(NtBu)(OiPr)3", "note": "In enthalpy the saddle lies below the separate products, so parting those takes more than this barrier.", "ωB97M-V": 180.1, "PBE0-D3(BJ)": 190.4, "r²SCAN-D4": 185.2, "ωB97M(2)": 184.1}, {"member": "Ta(NtBu)(OiPr)3", "note": "In enthalpy the saddle lies below the separate products, so parting those takes more than this barrier.", "ωB97M-V": 189.6, "PBE0-D3(BJ)": 191.2, "r²SCAN-D4": 183.7, "ωB97M(2)": 186.5}], "agreement": {"margin": 4.0, "all methods": {"on_each_member's_sign": {"agree": 3, "disagree": 0}, "on_each_pair's_order": {"agree": 1, "disagree": 0, "too_close_to_tell": 2}}, "PBE0-D3(BJ) against ωB97M-V": {"on_each_member's_sign": {"agree": 3, "disagree": 0}, "on_each_pair's_order": {"agree": 1, "disagree": 0, "too_close_to_tell": 2}, "mean_difference": 6.57, "mean_absolute_difference_as_percent_of_the_mean_size": 3.6, "mean_absolute_difference_in_changes_between_members_as_percent_of_their_mean_size": 68.0}, "r²SCAN-D4 against ωB97M-V": {"on_each_member's_sign": {"agree": 3, "disagree": 0}, "on_each_pair's_order": {"agree": 1, "disagree": 0, "too_close_to_tell": 2}, "mean_difference": 0.567, "mean_absolute_difference_as_percent_of_the_mean_size": 2.5, "mean_absolute_difference_in_changes_between_members_as_percent_of_their_mean_size": 85.9}, "ωB97M(2) against ωB97M-V": {"on_each_member's_sign": {"agree": 3, "disagree": 0}, "on_each_pair's_order": {"agree": 1, "disagree": 0, "too_close_to_tell": 2}, "mean_difference": -1.0, "mean_absolute_difference_as_percent_of_the_mean_size": 2.0, "mean_absolute_difference_in_changes_between_members_as_percent_of_their_mean_size": 61.7}}}]}